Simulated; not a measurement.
{"formula": "Li2ZnSiSe4", "space_group": "I-4", "property": "orbital make-up of the electronic states", "method": {"name": "r²SCAN, with Löwdin's projections of the states", "program": "our DFT code", "known_error": "In our tests on 61 crystals, our DFT code and VASP agreed within 0.05 eV on a centre and 1 point on a share nine times in ten, but another choice of orbitals often changes a share by 10 to 60% of itself, and typically moves a centre by 0.1 eV, or by 0.3 for an early metal's d and 0.7 for a metal's p."}, "notes": ["Our DFT code projects the states on free atoms' orbitals, made orthogonal by Löwdin's method, and our own script averages over energy, so counts and shares are approximate.", "A shell's centre is the mean energy of the middle 80% of its filled states, over all its element's atoms, and its marks are the means around their 10% and 90% points. Its count includes its share of the bonds, so a formally empty shell has one too.", "In our tests against measurement (in arXiv:1505.05245 and arXiv:2007.11150), r²SCAN put the d states of Zn and Cd 1.6 to 3.2 eV too high.", "Energies are from the valence-band top, and states are counted down to −17 eV. A shell may have gaps between its marks, so its centre is a mean and needn't be a level. Weight in a distant band can pull a mark far out, and the centre too.", "The shares of the highest filled and the lowest empty state are means over any states that are degenerate with them. Those within 0.3 eV can differ, since a flatter band nearby can outweigh that state.", "These states are calculated without spin–orbit coupling, which would split Se 4p.", "The remaining notes are on the crystal's structure and ground state.", "The gap in r²SCAN is typically 20 to 30% too narrow, by our tests."], "caution": "Some of these results are doubtful; see the notes after them.", "values": {"filled_shells": {"Zn 3d": {"electrons_per_atom": 10.0, "centre_eV": -5.97, "lower_mark_eV": -6.2, "upper_mark_eV": -5.6}, "Si 3p": {"electrons_per_atom": 2.2, "centre_eV": null, "lower_mark_eV": null, "upper_mark_eV": -2.4}, "Se 4p": {"electrons_per_atom": 4.9, "centre_eV": -1.81, "lower_mark_eV": -4.7, "upper_mark_eV": -0.3}}, "shares_within_0.3_eV_of_the_valence_band_top_percent": {"Se 4p": 95, "Zn 3d": 2, "the rest": 3}, "shares_within_0.3_eV_of_the_conduction_band_bottom_percent": {"Se 4p": 39, "Si 3p": 5, "the rest": 56}, "shares_of_the_highest_filled_state_percent": {"Se 4p": 95, "Zn 3d": 2, "the rest": 3}, "shares_of_the_lowest_empty_state_percent": {"Se 4p": 19, "the rest": 81}}, "structure": {"cell": {"a": 5.859, "c": 10.593}, "sites": [["Li", "2a", 0, 0, 0], ["Li", "2c", 0, 0.5, 0.25], ["Zn", "2b", 0, 0, 0.5], ["Si", "2d", 0, 0.5, 0.75], ["Se", "8g", 0.2227, 0.2679, 0.6285]], "relaxed_in": "r²SCAN", "starting_structure": "a calculated one, made by putting other elements into a structure from the Materials Project or the Crystallography Open Database and relaxing it with the learned potential PET-OMat"}, "ground_state": {"method": "r²SCAN", "program": "our DFT code", "energy_above_hull_meV_per_atom": 0, "magnetic_order": "none"}, "notes_on_the_results": {"notes": ["Part of Si 3p lies far down, among the s bands, which pull its lower mark down to −12.3 eV, and can pull its centre too, which comes out at −5.56 eV, so neither is given as a value.", "The rest of the states lies in shells that aren't named, such as most elements' outer s, or in no orbital, as between the atoms. At the conduction-band bottom it is so large that the named shells are a poor description. Most metals' empty p shells aren't projected on, so their neighbours' counts and shares take in part of that weight."]}, "run_times": {"this_property": ["Our DFT code, r²SCAN single point with density of states (8 atoms, 5×5×5 k-mesh, 11×11×11 k-mesh for the density of states): 10 s on 16 vCPUs (AMD EPYC)."]}}